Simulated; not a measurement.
{"series": "a molecule that passivates one dangling bond and frees an H atom (at H100, a dangling bond on Si, backed by two Si and one O) in a stack of HfO₂/SiO₂ on Si(001) (model 2), by the molecule", "what_changes": "the molecule", "about": "These values are gathered from the members' own records, and the series may have further members that aren't given here. A pair of members is compared in the methods that have both. The methods disagree on it if two put it in opposite orders, each by more than any stated margin, and it's otherwise too close to tell if one is within that margin. Signs are counted likewise. A percentage is null where the mean size is within the margin. Agreement between methods doesn't show that they're right.", "quantities": [{"quantity": "the barrier from the start, in eV", "methods_and_checks": ["Plane-wave PAW DFT, with waves that fade out about a cutoff of 510 eV and end at 561, the one k-point (¼, ¼, ¼) and 0.01 eV of Gaussian smearing. A learned potential proposed each route, and r²SCAN and HSE06 each relaxed its ends and its elastic band, unless a member's note says otherwise. The other hybrids are single points on HSE06's path, and the other functionals on r²SCAN's. Each member has its own lowest route, so the partner atoms can differ, as well as what the series changes. A route has a start and an end. Each is this route's own local minimum, with the reactants or the products side by side, and their lowest form can lie well under it. A site alone was relaxed once from the clean stack's structure, with no search for lower forms. Against 10 measured activation energies of H₂'s reaction with dangling bonds and of the H's loss, with zero-point terms, HSE06 was 0.35 eV off on average (16% of their size). That missed our marks, but beat predicting no change between like cases. The others' mean misses were: HISS 0.36 eV (17%), r²SCAN 0.39 eV (18%). At the Si and Ge of a channel, its barriers counted from H₂ in the gas were on average 0.33 eV too low (21%), and its energies to free an H atom 0.48 eV too high (18%). Some of the measured barriers count from H₂ dissolved in the oxide, which could move that first error by 0.1 eV (6%) either way. Those are all in Si, SiGe, SiC or SiO₂, and no other material's, passivant's or step's energy was checked. On HfO₂/SiO₂ on Si(001) (model 2): The disorder of so small a cell leaves a built-in field of about 0.6 V/nm in the film, in HSE06, which shifts its levels with depth."], "members": [{"member": "HCl", "HSE06": 0.59, "HISS": 0.69, "LC-ωPBE": 0.8, "r²SCAN": 0.53, "r²SCAN+rVV10": 0.53, "RPBE": 0.48}, {"member": "HF", "note": "In HSE06 and r²SCAN the H that is given off ends bonded to Si90, and not as a free atom. In HSE06 the program warned that an end may lie above its minimum, which would make the barrier from it too low. In r²SCAN another route's start, with the reactants placed otherwise, lies 0.10 eV under this one's, so the barrier from there is that much higher.", "HSE06": 0.98, "HISS": 1.13, "LC-ωPBE": 1.28, "r²SCAN": 0.91, "r²SCAN+rVV10": 0.89, "RPBE": 0.93}, {"member": "H₂", "note": "In HSE06 and r²SCAN the H that is given off ends bonded to Si90, and not as a free atom.", "HSE06": 0.87, "HISS": 1.02, "LC-ωPBE": 1.16, "r²SCAN": 0.78, "r²SCAN+rVV10": 0.78, "RPBE": 0.81}, {"member": "H₂O", "note": "In HSE06 and r²SCAN the H that is given off ends bonded to Si90, and not as a free atom.", "HSE06": 0.44, "HISS": 0.55, "LC-ωPBE": 0.56, "r²SCAN": 0.38, "r²SCAN+rVV10": 0.38, "RPBE": 0.43}], "agreement": {"margin": 0.05, "all methods": {"on_each_member's_sign": {"agree": 4, "disagree": 0}, "on_each_pair's_order": {"agree": 5, "disagree": 0, "too_close_to_tell": 1}}, "HISS against HSE06": {"on_each_member's_sign": {"agree": 4, "disagree": 0}, "on_each_pair's_order": {"agree": 6, "disagree": 0}, "mean_difference": 0.128, "mean_absolute_difference_as_percent_of_the_mean_size": 17.7, "mean_absolute_difference_in_changes_between_members_as_percent_of_their_mean_size": 10.0}, "LC-ωPBE against HSE06": {"on_each_member's_sign": {"agree": 4, "disagree": 0}, "on_each_pair's_order": {"agree": 6, "disagree": 0}, "mean_difference": 0.23, "mean_absolute_difference_as_percent_of_the_mean_size": 31.9, "mean_absolute_difference_in_changes_between_members_as_percent_of_their_mean_size": 32.6}, "r²SCAN against HSE06": {"on_each_member's_sign": {"agree": 4, "disagree": 0}, "on_each_pair's_order": {"agree": 6, "disagree": 0}, "mean_difference": -0.07, "mean_absolute_difference_as_percent_of_the_mean_size": 9.7, "mean_absolute_difference_in_changes_between_members_as_percent_of_their_mean_size": 5.3}, "r²SCAN+rVV10 against HSE06": {"on_each_member's_sign": {"agree": 4, "disagree": 0}, "on_each_pair's_order": {"agree": 6, "disagree": 0}, "mean_difference": -0.075, "mean_absolute_difference_as_percent_of_the_mean_size": 10.4, "mean_absolute_difference_in_changes_between_members_as_percent_of_their_mean_size": 6.3}, "RPBE against HSE06": {"on_each_member's_sign": {"agree": 4, "disagree": 0}, "on_each_pair's_order": {"agree": 5, "disagree": 0, "too_close_to_tell": 1}, "mean_difference": -0.0575, "mean_absolute_difference_as_percent_of_the_mean_size": 8.0, "mean_absolute_difference_in_changes_between_members_as_percent_of_their_mean_size": 16.3}}}, {"quantity": "the reverse barrier, in eV", "methods_and_checks": ["Plane-wave PAW DFT, with waves that fade out about a cutoff of 510 eV and end at 561, the one k-point (¼, ¼, ¼) and 0.01 eV of Gaussian smearing. A learned potential proposed each route, and r²SCAN and HSE06 each relaxed its ends and its elastic band, unless a member's note says otherwise. The other hybrids are single points on HSE06's path, and the other functionals on r²SCAN's. Each member has its own lowest route, so the partner atoms can differ, as well as what the series changes. A route has a start and an end. Each is this route's own local minimum, with the reactants or the products side by side, and their lowest form can lie well under it. A site alone was relaxed once from the clean stack's structure, with no search for lower forms. Against 10 measured activation energies of H₂'s reaction with dangling bonds and of the H's loss, with zero-point terms, HSE06 was 0.35 eV off on average (16% of their size). That missed our marks, but beat predicting no change between like cases. The others' mean misses were: HISS 0.36 eV (17%), r²SCAN 0.39 eV (18%). At the Si and Ge of a channel, its barriers counted from H₂ in the gas were on average 0.33 eV too low (21%), and its energies to free an H atom 0.48 eV too high (18%). Some of the measured barriers count from H₂ dissolved in the oxide, which could move that first error by 0.1 eV (6%) either way. Those are all in Si, SiGe, SiC or SiO₂, and no other material's, passivant's or step's energy was checked. On HfO₂/SiO₂ on Si(001) (model 2): The disorder of so small a cell leaves a built-in field of about 0.6 V/nm in the film, in HSE06, which shifts its levels with depth."], "members": [{"member": "HCl", "HSE06": 0.49, "HISS": 0.65, "LC-ωPBE": 0.8, "r²SCAN": 0.41, "r²SCAN+rVV10": 0.42, "RPBE": 0.29}, {"member": "HF", "note": "In HSE06 and r²SCAN the H that is given off ends bonded to Si90, and not as a free atom. In HSE06 the program warned that an end may lie above its minimum, which would make the barrier from it too low. In r²SCAN another route's start, with the reactants placed otherwise, lies 0.10 eV under this one's, so the barrier from there is that much higher.", "HSE06": 2.98, "HISS": 3.29, "LC-ωPBE": 3.42, "r²SCAN": 3.03, "r²SCAN+rVV10": 2.99, "RPBE": 2.66}, {"member": "H₂", "note": "In HSE06 and r²SCAN the H that is given off ends bonded to Si90, and not as a free atom.", "HSE06": 1.88, "HISS": 2.15, "LC-ωPBE": 2.26, "r²SCAN": 1.81, "r²SCAN+rVV10": 1.78, "RPBE": 1.53}, {"member": "H₂O", "note": "In HSE06 and r²SCAN the H that is given off ends bonded to Si90, and not as a free atom.", "HSE06": 2.07, "HISS": 2.33, "LC-ωPBE": 2.34, "r²SCAN": 2.07, "r²SCAN+rVV10": 2.04, "RPBE": 1.82}, {"member": "NH₃", "note": "In HSE06 and r²SCAN the step between the relaxed ends differs from its name, as Si89–N290 is bonded at both ends. In HSE06 and r²SCAN the H that is given off ends bonded to Si90, and not as a free atom.", "HSE06": 1.44, "HISS": 1.71, "LC-ωPBE": 1.75, "r²SCAN": 1.43, "r²SCAN+rVV10": 1.42, "RPBE": 1.18}], "agreement": {"margin": 0.05, "all methods": {"on_each_member's_sign": {"agree": 5, "disagree": 0}, "on_each_pair's_order": {"agree": 10, "disagree": 0}}, "HISS against HSE06": {"on_each_member's_sign": {"agree": 5, "disagree": 0}, "on_each_pair's_order": {"agree": 10, "disagree": 0}, "mean_difference": 0.254, "mean_absolute_difference_as_percent_of_the_mean_size": 14.3, "mean_absolute_difference_in_changes_between_members_as_percent_of_their_mean_size": 5.5}, "LC-ωPBE against HSE06": {"on_each_member's_sign": {"agree": 5, "disagree": 0}, "on_each_pair's_order": {"agree": 10, "disagree": 0}, "mean_difference": 0.342, "mean_absolute_difference_as_percent_of_the_mean_size": 19.3, "mean_absolute_difference_in_changes_between_members_as_percent_of_their_mean_size": 7.3}, "r²SCAN against HSE06": {"on_each_member's_sign": {"agree": 5, "disagree": 0}, "on_each_pair's_order": {"agree": 10, "disagree": 0}, "mean_difference": -0.022, "mean_absolute_difference_as_percent_of_the_mean_size": 2.4, "mean_absolute_difference_in_changes_between_members_as_percent_of_their_mean_size": 5.9}, "r²SCAN+rVV10 against HSE06": {"on_each_member's_sign": {"agree": 5, "disagree": 0}, "on_each_pair's_order": {"agree": 10, "disagree": 0}, "mean_difference": -0.042, "mean_absolute_difference_as_percent_of_the_mean_size": 2.6, "mean_absolute_difference_in_changes_between_members_as_percent_of_their_mean_size": 4.8}, "RPBE against HSE06": {"on_each_member's_sign": {"agree": 5, "disagree": 0}, "on_each_pair's_order": {"agree": 10, "disagree": 0}, "mean_difference": -0.276, "mean_absolute_difference_as_percent_of_the_mean_size": 15.6, "mean_absolute_difference_in_changes_between_members_as_percent_of_their_mean_size": 6.6}}}, {"quantity": "the reaction energy, in eV", "methods_and_checks": ["Plane-wave PAW DFT, with waves that fade out about a cutoff of 510 eV and end at 561, the one k-point (¼, ¼, ¼) and 0.01 eV of Gaussian smearing. A learned potential proposed each route, and r²SCAN and HSE06 each relaxed its ends and its elastic band, unless a member's note says otherwise. The other hybrids are single points on HSE06's path, and the other functionals on r²SCAN's. Each member has its own lowest route, so the partner atoms can differ, as well as what the series changes. A route has a start and an end. Each is this route's own local minimum, with the reactants or the products side by side, and their lowest form can lie well under it. A site alone was relaxed once from the clean stack's structure, with no search for lower forms. Against 10 measured activation energies of H₂'s reaction with dangling bonds and of the H's loss, with zero-point terms, HSE06 was 0.35 eV off on average (16% of their size). That missed our marks, but beat predicting no change between like cases. The others' mean misses were: HISS 0.36 eV (17%), r²SCAN 0.39 eV (18%). At the Si and Ge of a channel, its barriers counted from H₂ in the gas were on average 0.33 eV too low (21%), and its energies to free an H atom 0.48 eV too high (18%). Some of the measured barriers count from H₂ dissolved in the oxide, which could move that first error by 0.1 eV (6%) either way. Those are all in Si, SiGe, SiC or SiO₂, and no other material's, passivant's or step's energy was checked. On HfO₂/SiO₂ on Si(001) (model 2): The disorder of so small a cell leaves a built-in field of about 0.6 V/nm in the film, in HSE06, which shifts its levels with depth."], "members": [{"member": "HCl", "HSE06": 0.1, "HISS": 0.04, "LC-ωPBE": 0.0, "r²SCAN": 0.12, "r²SCAN+rVV10": 0.11, "RPBE": 0.19}, {"member": "HF", "note": "In HSE06 and r²SCAN the H that is given off ends bonded to Si90, and not as a free atom. In HSE06 the program warned that an end may lie above its minimum, which would make the barrier from it too low. In r²SCAN another route's start, with the reactants placed otherwise, lies 0.10 eV under this one's, so the barrier from there is that much higher.", "HSE06": -2.0, "HISS": -2.15, "LC-ωPBE": -2.15, "r²SCAN": -2.12, "r²SCAN+rVV10": -2.11, "RPBE": -1.73}, {"member": "H₂", "note": "In HSE06 and r²SCAN the H that is given off ends bonded to Si90, and not as a free atom.", "HSE06": -1.01, "HISS": -1.13, "LC-ωPBE": -1.1, "r²SCAN": -1.02, "r²SCAN+rVV10": -1.0, "RPBE": -0.72}, {"member": "H₂O", "note": "In HSE06 and r²SCAN the H that is given off ends bonded to Si90, and not as a free atom.", "HSE06": -1.63, "HISS": -1.77, "LC-ωPBE": -1.78, "r²SCAN": -1.69, "r²SCAN+rVV10": -1.66, "RPBE": -1.39}], "agreement": {"margin": 0.05, "all methods": {"on_each_member's_sign": {"agree": 3, "disagree": 0, "too_close_to_tell": 1}, "on_each_pair's_order": {"agree": 6, "disagree": 0}}, "HISS against HSE06": {"on_each_member's_sign": {"agree": 3, "disagree": 0, "too_close_to_tell": 1}, "on_each_pair's_order": {"agree": 6, "disagree": 0}, "mean_difference": -0.117, "mean_absolute_difference_as_percent_of_the_mean_size": 9.9, "mean_absolute_difference_in_changes_between_members_as_percent_of_their_mean_size": 4.2}, "LC-ωPBE against HSE06": {"on_each_member's_sign": {"agree": 3, "disagree": 0, "too_close_to_tell": 1}, "on_each_pair's_order": {"agree": 6, "disagree": 0}, "mean_difference": -0.123, "mean_absolute_difference_as_percent_of_the_mean_size": 10.3, "mean_absolute_difference_in_changes_between_members_as_percent_of_their_mean_size": 3.3}, "r²SCAN against HSE06": {"on_each_member's_sign": {"agree": 4, "disagree": 0}, "on_each_pair's_order": {"agree": 6, "disagree": 0}, "mean_difference": -0.0425, "mean_absolute_difference_as_percent_of_the_mean_size": 4.4, "mean_absolute_difference_in_changes_between_members_as_percent_of_their_mean_size": 6.8}, "r²SCAN+rVV10 against HSE06": {"on_each_member's_sign": {"agree": 4, "disagree": 0}, "on_each_pair's_order": {"agree": 6, "disagree": 0}, "mean_difference": -0.03, "mean_absolute_difference_as_percent_of_the_mean_size": 3.4, "mean_absolute_difference_in_changes_between_members_as_percent_of_their_mean_size": 5.8}, "RPBE against HSE06": {"on_each_member's_sign": {"agree": 4, "disagree": 0}, "on_each_pair's_order": {"agree": 6, "disagree": 0}, "mean_difference": 0.223, "mean_absolute_difference_as_percent_of_the_mean_size": 18.8, "mean_absolute_difference_in_changes_between_members_as_percent_of_their_mean_size": 9.1}}}, {"quantity": "the top's height over the separated reactants, with the site neutral, any molecule in the gas and any carrier at the band edge of Si, in eV", "methods_and_checks": ["Plane-wave PAW DFT, with waves that fade out about a cutoff of 510 eV and end at 561, the one k-point (¼, ¼, ¼) and 0.01 eV of Gaussian smearing. A learned potential proposed each route, and r²SCAN and HSE06 each relaxed its ends and its elastic band, unless a member's note says otherwise. The other hybrids are single points on HSE06's path, and the other functionals on r²SCAN's. Each member has its own lowest route, so the partner atoms can differ, as well as what the series changes. A route has a start and an end. Each is this route's own local minimum, with the reactants or the products side by side, and their lowest form can lie well under it. A site alone was relaxed once from the clean stack's structure, with no search for lower forms. Against 10 measured activation energies of H₂'s reaction with dangling bonds and of the H's loss, with zero-point terms, HSE06 was 0.35 eV off on average (16% of their size). That missed our marks, but beat predicting no change between like cases. The others' mean misses were: HISS 0.36 eV (17%), r²SCAN 0.39 eV (18%). At the Si and Ge of a channel, its barriers counted from H₂ in the gas were on average 0.33 eV too low (21%), and its energies to free an H atom 0.48 eV too high (18%). Some of the measured barriers count from H₂ dissolved in the oxide, which could move that first error by 0.1 eV (6%) either way. Those are all in Si, SiGe, SiC or SiO₂, and no other material's, passivant's or step's energy was checked. On HfO₂/SiO₂ on Si(001) (model 2): The disorder of so small a cell leaves a built-in field of about 0.6 V/nm in the film, in HSE06, which shifts its levels with depth."], "members": [{"member": "HCl", "HSE06": 0.59, "HISS": 0.65, "LC-ωPBE": 0.81, "r²SCAN": 0.33, "r²SCAN+rVV10": 0.06, "RPBE": 0.79}, {"member": "HF", "note": "In HSE06 and r²SCAN the H that is given off ends bonded to Si90, and not as a free atom. In HSE06 the program warned that an end may lie above its minimum, which would make the barrier from it too low. In r²SCAN another route's start, with the reactants placed otherwise, lies 0.10 eV under this one's, so the barrier from there is that much higher.", "HSE06": 0.79, "HISS": 0.94, "LC-ωPBE": 1.12, "r²SCAN": 0.61, "r²SCAN+rVV10": 0.46, "RPBE": 0.86}, {"member": "H₂", "note": "In HSE06 and r²SCAN the H that is given off ends bonded to Si90, and not as a free atom.", "HSE06": 0.86, "HISS": 1.01, "LC-ωPBE": 1.17, "r²SCAN": 0.74, "r²SCAN+rVV10": 0.65, "RPBE": 0.88}, {"member": "H₂O", "note": "In HSE06 and r²SCAN the H that is given off ends bonded to Si90, and not as a free atom.", "HSE06": 0.28, "HISS": 0.39, "LC-ωPBE": 0.44, "r²SCAN": 0.05, "r²SCAN+rVV10": -0.14, "RPBE": 0.47}, {"member": "NH₃", "note": "In HSE06 and r²SCAN the step between the relaxed ends differs from its name, as Si89–N290 is bonded at both ends. In HSE06 and r²SCAN the H that is given off ends bonded to Si90, and not as a free atom.", "HSE06": 0.04, "HISS": 0.16, "LC-ωPBE": 0.21, "r²SCAN": -0.19, "r²SCAN+rVV10": -0.42, "RPBE": 0.24}], "agreement": {"margin": 0.05, "all methods": {"on_each_member's_sign": {"agree": 3, "disagree": 2}, "on_each_pair's_order": {"agree": 9, "disagree": 0, "too_close_to_tell": 1}}, "HISS against HSE06": {"on_each_member's_sign": {"agree": 4, "disagree": 0, "too_close_to_tell": 1}, "on_each_pair's_order": {"agree": 10, "disagree": 0}, "mean_difference": 0.118, "mean_absolute_difference_as_percent_of_the_mean_size": 23.0, "mean_absolute_difference_in_changes_between_members_as_percent_of_their_mean_size": 10.2}, "LC-ωPBE against HSE06": {"on_each_member's_sign": {"agree": 4, "disagree": 0, "too_close_to_tell": 1}, "on_each_pair's_order": {"agree": 9, "disagree": 0, "too_close_to_tell": 1}, "mean_difference": 0.238, "mean_absolute_difference_as_percent_of_the_mean_size": 46.5, "mean_absolute_difference_in_changes_between_members_as_percent_of_their_mean_size": 22.3}, "r²SCAN against HSE06": {"on_each_member's_sign": {"agree": 3, "disagree": 0, "too_close_to_tell": 2}, "on_each_pair's_order": {"agree": 10, "disagree": 0}, "mean_difference": -0.204, "mean_absolute_difference_as_percent_of_the_mean_size": 39.8, "mean_absolute_difference_in_changes_between_members_as_percent_of_their_mean_size": 15.3}, "r²SCAN+rVV10 against HSE06": {"on_each_member's_sign": {"agree": 3, "disagree": 1, "too_close_to_tell": 1}, "on_each_pair's_order": {"agree": 10, "disagree": 0}, "mean_difference": -0.39, "mean_absolute_difference_as_percent_of_the_mean_size": 76.2, "mean_absolute_difference_in_changes_between_members_as_percent_of_their_mean_size": 35.8}, "RPBE against HSE06": {"on_each_member's_sign": {"agree": 4, "disagree": 0, "too_close_to_tell": 1}, "on_each_pair's_order": {"agree": 9, "disagree": 0, "too_close_to_tell": 1}, "mean_difference": 0.136, "mean_absolute_difference_as_percent_of_the_mean_size": 26.6, "mean_absolute_difference_in_changes_between_members_as_percent_of_their_mean_size": 22.8}}}, {"quantity": "the reaction energy between the separated reactants and products, in eV", "methods_and_checks": ["Plane-wave PAW DFT, with waves that fade out about a cutoff of 510 eV and end at 561, the one k-point (¼, ¼, ¼) and 0.01 eV of Gaussian smearing. A learned potential proposed each route, and r²SCAN and HSE06 each relaxed its ends and its elastic band, unless a member's note says otherwise. The other hybrids are single points on HSE06's path, and the other functionals on r²SCAN's. Each member has its own lowest route, so the partner atoms can differ, as well as what the series changes. A route has a start and an end. Each is this route's own local minimum, with the reactants or the products side by side, and their lowest form can lie well under it. A site alone was relaxed once from the clean stack's structure, with no search for lower forms. Against 10 measured activation energies of H₂'s reaction with dangling bonds and of the H's loss, with zero-point terms, HSE06 was 0.35 eV off on average (16% of their size). That missed our marks, but beat predicting no change between like cases. The others' mean misses were: HISS 0.36 eV (17%), r²SCAN 0.39 eV (18%). At the Si and Ge of a channel, its barriers counted from H₂ in the gas were on average 0.33 eV too low (21%), and its energies to free an H atom 0.48 eV too high (18%). Some of the measured barriers count from H₂ dissolved in the oxide, which could move that first error by 0.1 eV (6%) either way. Those are all in Si, SiGe, SiC or SiO₂, and no other material's, passivant's or step's energy was checked. On HfO₂/SiO₂ on Si(001) (model 2): The disorder of so small a cell leaves a built-in field of about 0.6 V/nm in the film, in HSE06, which shifts its levels with depth."], "members": [{"member": "HCl", "HSE06": 0.05, "HISS": -0.04, "LC-ωPBE": -0.06, "r²SCAN": -0.03, "r²SCAN+rVV10": -0.22, "RPBE": 0.34}, {"member": "HF", "note": "In HSE06 and r²SCAN the H that is given off ends bonded to Si90, and not as a free atom. In HSE06 the program warned that an end may lie above its minimum, which would make the barrier from it too low. In r²SCAN another route's start, with the reactants placed otherwise, lies 0.10 eV under this one's, so the barrier from there is that much higher.", "HSE06": -0.28, "HISS": -0.4, "LC-ωPBE": -0.44, "r²SCAN": -0.34, "r²SCAN+rVV10": -0.4, "RPBE": -0.06}, {"member": "H₂", "note": "In HSE06 and r²SCAN the H that is given off ends bonded to Si90, and not as a free atom.", "HSE06": 0.89, "HISS": 0.81, "LC-ωPBE": 0.78, "r²SCAN": 1.01, "r²SCAN+rVV10": 0.99, "RPBE": 1.08}], "agreement": {"margin": 0.05, "all methods": {"on_each_member's_sign": {"agree": 2, "disagree": 1}, "on_each_pair's_order": {"agree": 3, "disagree": 0}}, "HISS against HSE06": {"on_each_member's_sign": {"agree": 2, "disagree": 0, "too_close_to_tell": 1}, "on_each_pair's_order": {"agree": 3, "disagree": 0}, "mean_difference": -0.0967, "mean_absolute_difference_as_percent_of_the_mean_size": 23.8, "mean_absolute_difference_in_changes_between_members_as_percent_of_their_mean_size": 3.4}, "LC-ωPBE against HSE06": {"on_each_member's_sign": {"agree": 2, "disagree": 0, "too_close_to_tell": 1}, "on_each_pair's_order": {"agree": 3, "disagree": 0}, "mean_difference": -0.127, "mean_absolute_difference_as_percent_of_the_mean_size": 31.1, "mean_absolute_difference_in_changes_between_members_as_percent_of_their_mean_size": 4.3}, "r²SCAN against HSE06": {"on_each_member's_sign": {"agree": 2, "disagree": 0, "too_close_to_tell": 1}, "on_each_pair's_order": {"agree": 3, "disagree": 0}, "mean_difference": -0.00667, "mean_absolute_difference_as_percent_of_the_mean_size": 21.3, "mean_absolute_difference_in_changes_between_members_as_percent_of_their_mean_size": 17.1}, "r²SCAN+rVV10 against HSE06": {"on_each_member's_sign": {"agree": 2, "disagree": 0, "too_close_to_tell": 1}, "on_each_pair's_order": {"agree": 3, "disagree": 0}, "mean_difference": -0.0967, "mean_absolute_difference_as_percent_of_the_mean_size": 40.2, "mean_absolute_difference_in_changes_between_members_as_percent_of_their_mean_size": 31.6}, "RPBE against HSE06": {"on_each_member's_sign": {"agree": 2, "disagree": 0, "too_close_to_tell": 1}, "on_each_pair's_order": {"agree": 3, "disagree": 0}, "mean_difference": 0.233, "mean_absolute_difference_as_percent_of_the_mean_size": 57.4, "mean_absolute_difference_in_changes_between_members_as_percent_of_their_mean_size": 8.5}}}]}